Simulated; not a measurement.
{"formula": "Mn2CuSn2", "space_group": "Pmma", "property": "Bader charges", "method": {"name": "r²SCAN, with Bader's analysis of the density", "program": "our DFT code", "known_error": "In our tests on over 100 crystals, our DFT code's and VASP's mean charges of an element differed by 0.01 e in the median, and by about 0.3 e at most, in perchlorates, where our DFT code's match a calculation with all the electrons."}, "notes": ["Sites are numbered by element in the order of the structure's list, and are given only where an element's atoms differ by 0.05 e or more.", "A Bader charge is not an oxidation state: in a salt it's usually smaller, and in an alloy it also counts how the atoms share the space.", "Our own script averages the atoms' charges, and gives any maximum of the density on a bond between two like atoms of a non-metal or metalloid to those atoms.", "Electrons between the atoms, as in an electride, count as an atom's unless the density has a maximum there.", "The values leave out spin–orbit coupling.", "The remaining notes are on the crystal's structure and ground state.", "r²SCAN puts grey tin, the reference for Sn, about 0.1 eV per atom too far below white tin, the metal (against the real difference in Mehl et al., arXiv:2010.07168). So a metal's formation energy can be about 0.1 eV too high for each Sn atom, as our fit to measured intermetallics also finds, with a wide scatter. That changes its energy above the hull only where elemental Sn is a competing phase.", "r²SCAN can give a metal moments that are too large, or that the real one lacks, and can choose the wrong order.", "r²SCAN's large moments on Mn made several metals' volumes over 5% too large in our tests."], "caution": "The crystal's structure or ground state is in some doubt; see the notes after the results.", "structure": {"cell": {"a": 5.396, "b": 4.318, "c": 7.601}, "sites": [["Mn", "2a", 0, 0, 0], ["Mn", "2e", 0.25, 0, 0.351], ["Cu", "2d", 0, 0.5, 0.5], ["Sn", "2e", 0.25, 0, 0.6951], ["Sn", "2f", 0.25, 0.5, 0.1302]], "relaxed_in": "r²SCAN", "starting_structure": "a calculated one from the Open Quantum Materials Database"}, "values": {"mean_charges_e": {"Mn": 0.36, "Cu": -0.2, "Sn": -0.26}, "charges_of_unlike_sites_e": {"Mn1": 0.28, "Mn2": 0.44}, "mean_basin_volumes_Å3": {"Mn": 13.0, "Cu": 15.4, "Sn": 23.6}}, "ground_state": {"method": "r²SCAN", "program": "our DFT code", "energy_above_hull_meV_per_atom": 76, "magnetic_order": "antiferromagnetic", "kind_of_order_is_decided_in_this_method": false}, "notes_on_the_results": {"notes": ["The remaining notes are on the crystal's structure and ground state.", "The magnetic order is undecided, since the lowest states are too close to rank with confidence."]}, "run_times": {"this_property": ["Our DFT code, r²SCAN single point with Bader charges (20 atoms, 252 k-points, spin-polarised): 53 s on 16 vCPUs (AMD EPYC)."]}}